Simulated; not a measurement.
{"formula": "Ba2NpSe2S2", "space_group": "I4/mmm", "property": "refractive index and optical absorption", "method": {"name": "r²SCAN+rVV10 by independent particles, moved to HSE06's gap, without excitons, local fields, phonons or spin–orbit coupling", "program": "dft", "known_error": "We have no test on magnets, and in our tests on 54 other crystals with direct gaps over 1.2 eV, it missed the refractive index measured below the gap by 3% on average."}, "notes": ["In a magnet one shift for all transitions is crude, and those within an ion's own shell, which colour many such crystals, are missing. With Np, spin–orbit coupling could lower the edge by anything from almost nothing to about 1.2 eV, and no value from this spectrum is corrected for that. If p, d or f levels of Np form a band edge, spin–orbit coupling mixes them, which can brighten a weak or forbidden transition, though not one that parity forbids, and can shrink the spread between polarisations. r²SCAN+rVV10 misplaces the f levels of Np, so the transitions from or to them are unreliable.", "Spin–orbit coupling, which is left out, splits a partly filled f shell, and may change the gap and this spectrum markedly.", "The onsets share the error of HSE06's gap. We have no test on such magnets, and in our tests on four magnetic dioxides of actinides HSE06 missed the measured gap by 0.3 eV on average.", "The remaining notes are on the crystal's structure and ground state.", "A partly filled 5f shell has several states in r²SCAN, and a calculation can end in one that is up to 0.1 eV per atom above the lowest, with another gap and another ranking of the magnetic orders.", "The ground state's moments on neptunium are the spins alone, without the orbital moments that spin–orbit coupling brings. The real moments on neptunium, and their order, may be quite different, or they may vanish.", "r²SCAN puts the filled 5f levels of neptunium too high and the empty ones too low, so the real gap may be much wider than r²SCAN's.", "With spin–orbit coupling a gap in r²SCAN+rVV10 is usually too narrow, so it needn't be nearer the real one than the gap without.", "r²SCAN+rVV10 can choose the wrong magnetic order, or give one to a crystal that really has none."], "caution": "Some of these results are doubtful; see the notes after them.", "values": {"refractive_index_at_long_wavelengths": 2.42, "electronic_permittivity": 5.84, "refractive_index_at_589_nm": 2.71, "refractive_index_at_589_nm_by_polarisation": {"across c": 2.7, "along c": 2.72}, "birefringence_at_long_wavelengths": 0.048, "birefringence_at_589_nm": 0.105, "abbe_number": null, "onset_of_direct_absorption_at_1_per_μm_eV": 2.29, "onset_above_band_gap_eV": 0.03, "onset_of_direct_absorption_at_10_per_μm_eV": 2.47, "direct_absorption_at_589_nm_per_μm": 0, "efficiency_of_an_ideal_solar_cell_0.5_μm_thick_by_direct_absorption_percent": 16.0}, "structure": {"cell": {"a": 5.179, "c": 16.5}, "sites": [["Ba", "4e", 0, 0, 0.3617], ["Np", "2a", 0, 0, 0], ["Se", "4e", 0, 0, 0.1692], ["S", "4c", 0, 0.5, 0]], "relaxed_in": "r²SCAN+rVV10", "starting_structure": "a calculated one from the Alexandria database"}, "ground_state": {"method": "r²SCAN+rVV10", "program": "dft", "energy_above_hull_meV_per_atom": 22, "magnetic_order": "antiferromagnetic", "kind_of_order_is_decided_in_this_method": false}, "notes_on_the_results": {"notes": ["Every transition is moved up by 0.89 eV, which makes the least direct gap 2.27 eV, as in HSE06. That is also its band gap, to within 0.02 eV.", "The transition across r²SCAN+rVV10's least direct gap is weak: its Kane energy 2|p|²/m is 0.02 eV, as a mean over polarisations (0.03 across c and 0.00 along c). No transition at that point up to 3.0 eV higher has a mean Kane energy of 1 eV.", "Some polarisation reaches 1 per μm at 2.27 eV, and at 2.38 eV all of them do, a spread of 0.11 eV. By axis, it is first reached at 2.27 eV across c and 2.34 eV along c. In between, the strongest absorption falls back to 1.6 per μm, at 2.34 eV.", "Up to 9 eV, the mean ε₂, smoothed by 0.1 eV, has peaks of 2.9 at 2.6 eV, 3.7 at 3.4 eV and 7.2 at 5.5 eV.", "The mean index rises by 0.3701 from 656 to 486 nm, for an Abbe number of 4.6, which doesn't count, since the crystal absorbs at or near those wavelengths.", "Sunlight (AM1.5G) offers 9.7 mA/cm² above the band gap of 2.26 eV, of which a film 500 nm thick on a mirror, with no reflection at its front, absorbs 8.9. With only the radiative loss of a perfect absorber with that gap, a film's efficiency would be 16.0%.", "The order of its spins splits polarisations that the given structure makes alike, so the spread of the onsets is unsure, and the birefringence may owe something to that order.", "The remaining notes are on the crystal's structure and ground state.", "The magnetic order is undecided, since the states that were compared may fill their orbitals differently."]}, "run_times": {"this_property": ["HSE06 single point with band energies, 2 runs (14 atoms, 16 k-points, bands at 5 k-points, spin-polarised): 7.3 to 9.8 min each on 16 vCPUs (Intel Xeon).", "PBEsol+U single point, 3 runs (14 atoms, 9 k-points, spin-polarised): 16 to 90 s each on 4 vCPUs (Intel Xeon), summing to 2.4 min.", "PBEsol+U search for the lowest filling of the orbitals (14 atoms, 9 k-points, spin-polarised, light settings): 2.2 min on 4 vCPUs (Intel Xeon).", "r²SCAN+rVV10 single point with independent-particle optics, 2 runs (14 atoms, 108 k-points, spin-polarised): 4.0 min (1 k-point for the optics, 67 empty bands) and 20 min (121 empty bands, k·p interpolation between the k-points) on 16 vCPUs.", "Together these used 11 vCPU-hours."]}}